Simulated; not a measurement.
{"formula": "K2ScGaF6", "space_group": "Fm-3m", "property": "refractive index and optical absorption", "method": {"name": "r²SCAN by independent particles, moved to HSE06's gap, without excitons, local fields, phonons or spin–orbit coupling", "program": "dft", "known_error": "In our tests on 54 crystals with direct gaps over 1.2 eV, it missed the refractive index measured below the gap by 3% on average, while Abbe numbers were about a quarter too high, and absorption near the edge was often only half the measured."}, "notes": ["The onsets rest on HSE06's gap, which is too narrow in such halides, and leave out excitons, which lower a real edge and so take back part of that error. In our tests on five, that gap lay from 1.5 eV under the measured edge of absorption to 0.3 above it.", "The remaining notes are on the crystal's structure and ground state.", "The gap of a halide in r²SCAN is typically 25 to 35% too narrow, by our tests."], "values": {"refractive_index_at_long_wavelengths": 1.57, "electronic_permittivity": 2.45, "refractive_index_at_589_nm": 1.59, "abbe_number": 29, "onset_of_direct_absorption_at_1_per_μm_eV": 5.09, "onset_above_band_gap_eV": 0.0, "onset_of_direct_absorption_at_10_per_μm_eV": 5.3, "direct_absorption_at_589_nm_per_μm": 0, "efficiency_of_an_ideal_solar_cell_0.5_μm_thick_by_direct_absorption_percent": 0.0}, "structure": {"cell": {"a": 8.871}, "sites": [["K", "8c", 0.25, 0.25, 0.25], ["Ga", "4a", 0, 0, 0], ["Sc", "4b", 0.5, 0.5, 0.5], ["F", "24e", 0.2738, 0, 0]], "relaxed_in": "r²SCAN", "starting_structure": "a guess, made by putting other elements into a known structure and scaling its cell"}, "ground_state": {"method": "r²SCAN", "program": "dft", "energy_above_hull_meV_per_atom": 166, "magnetic_order": "none"}, "notes_on_the_results": {"notes": ["Every transition is moved up by 0.83 eV, which makes the least direct gap 5.09 eV, as in HSE06. That is also its band gap.", "The transition across r²SCAN's least direct gap, at L, is weak: its Kane energy 2|p|²/m is 0.79 eV, as a mean over polarisations. The first transition at that point whose mean Kane energy is 1 eV or more lies 0.99 eV higher.", "Up to 12 eV, the mean ε₂, smoothed by 0.1 eV, has peaks of 5.1 at 6.3 eV, 3.8 at 9.4 eV and 1.7 at 10.7 eV."]}, "run_times": {"this_property": ["HSE06 single point with band energies (10 atoms, 3×3×3 k-mesh, bands at 3 k-points): 8 s on 16 vCPUs (Intel Xeon).", "r²SCAN single point with independent-particle optics (10 atoms, 5×5×5 k-mesh, 83 bands, k·p interpolation between the k-points): 29 s on 4 vCPUs (Intel Xeon).", "r²SCAN single point with independent-particle optics (10 atoms, 5×5×5 k-mesh, 1 k-point for the optics, 25 empty bands): 6 s on 4 vCPUs (Intel Xeon).", "Together these used 4.5 vCPU-minutes."]}}